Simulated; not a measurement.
{"formula": "HfTiB4", "space_group": "Immm", "property": "orbital make-up of the electronic states", "method": {"name": "r²SCAN, with Löwdin's projections of the states", "program": "our DFT code", "known_error": "In our tests on 61 crystals, our DFT code and VASP agreed within 0.05 eV on a centre and 1 point on a share nine times in ten, but another choice of orbitals often changes a share by 10 to 60% of itself, and typically moves a centre by 0.1 eV, or by 0.3 for an early metal's d and 0.7 for a metal's p."}, "notes": ["Our DFT code projects the states on free atoms' orbitals, made orthogonal by Löwdin's method, and our own script averages over energy, so counts and shares are approximate.", "A shell's centre is the mean energy of the middle 80% of its filled states, over all its element's atoms, and its marks are the means around their 10% and 90% points. Its count includes its share of the bonds, so a formally empty shell has one too.", "Energies are from the Fermi level, and states are counted down to −17 eV. A shell may have gaps between its marks, so its centre is a mean and needn't be a level. Weight in a distant band can pull a mark far out, and the centre too.", "Densities of states are of both spins, and are converged to about 5%, except beside narrow peaks and in dips. Those at the Fermi level are averaged over about 0.1 eV, so beside a steep edge they take in its tail.", "The rest of the states lies in shells that aren't named, such as most elements' outer s, or in no orbital, as between the atoms. Most metals' empty p shells aren't projected on, so their neighbours' counts and shares take in part of that weight.", "These states are calculated without spin–orbit coupling, which would split Hf 5d."], "caution": "The crystal's structure or ground state is in some doubt; see the notes after the results.", "structure": {"cell": {"a": 3.086, "b": 5.339, "c": 6.74}, "sites": [["Hf", "2a", 0, 0, 0], ["Ti", "2c", 0.5, 0.5, 0], ["B", "8l", 0, 0.3335, 0.2482]], "relaxed_in": "r²SCAN", "starting_structure": "a calculated one from the Alexandria database"}, "values": {"filled_shells": {"Hf 5d": {"electrons_per_atom": 3.1, "centre_eV": -4.44, "lower_mark_eV": -10.3, "upper_mark_eV": -1.4}, "Ti 3d": {"electrons_per_atom": 2.8, "centre_eV": -3.1, "lower_mark_eV": -7.7, "upper_mark_eV": -0.9}, "B 2p": {"electrons_per_atom": 2.5, "centre_eV": -5.27, "lower_mark_eV": -10.0, "upper_mark_eV": -2.7}}, "states_at_the_fermi_level_per_eV_per_atom": 0.11, "mean_states_per_eV_per_atom_in_ranges_from_the_fermi_level": {"−1.5 to 0 eV": 0.13, "−0.3 to 0 eV": 0.076, "0 to 0.3 eV": 0.15, "0 to 1.5 eV": 0.28}, "shares_at_the_fermi_level_percent": {"Ti 3d": 54, "Hf 5d": 24, "B 2p": 19, "the rest": 2}, "states_at_the_fermi_level_per_eV_per_atom_of_its_element": {"Hf 5d": 0.15, "Ti 3d": 0.34, "B 2p": 0.03}}, "ground_state": {"method": "r²SCAN", "program": "our DFT code", "energy_above_hull_meV_per_atom": 28, "magnetic_order": "none"}, "notes_on_the_results": {"notes": ["Within 1.5 eV of the Fermi level the density of states, per eV and atom and averaged over about 0.1 eV, is highest (0.43) at +1.05 eV. Within 1.5 eV of the Fermi level it is lowest (0.058) at −0.30 eV.", "The remaining notes are on the crystal's structure and ground state.", "Another structure of this formula, one from the Materials Project in space group P6/mmm, lies 15 meV per atom below the crystal."]}, "run_times": {"this_property": ["Our DFT code, r²SCAN single point with density of states (6 atoms, 13×13×13 k-mesh, 24×24×24 k-mesh for the density of states): 25 s on 16 vCPUs (Intel Xeon)."]}}